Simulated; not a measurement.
{"material": "amorphous Zr₀.₇Y₀.₃O₁.₈₅ on 4H-SiC", "family": "amorphous insulators on GaN and silicon carbide", "design": {"channel": "4H-SiC", "host": "Zr", "guest": "Y", "share": 0.3, "nitrogen": 0}, "what": "one cell of amorphous Zr₀.₇Y₀.₃O₁.₈₅", "formula": "Y10Zr24O63", "method": "Quenched from the melt with the learned potential PET-MAD, which also gave the vibrations, and relaxed with its cell in r²SCAN (our DFT code). The gap with vibrations is from one snapshot, so its difference from the gap at rest is noisy. A gap is at Γ. It passes over one filled level for every 20 anions, and up to as many empty ones that are spread over fewer than ten atoms. The optical permittivity is from r²SCAN in VASP.", "check_against_measurements": {"summary": "Barriers for holes were compared with 18 photoemission values from three groups, mostly of simple oxides on GaN. A change of insulator within one group's values was 0.63 eV off, against 1.03 eV for predicting no change, but among the metal oxides alone it was hardly better than predicting no change. Barriers for electrons failed the same check (1.6 eV off, no better than no change), and oxynitrides, the interface's own dipole and the other properties are unchecked.", "properties": {"barrier for holes": {"bar": "missed, with an error in a change of 0.63 eV, where 0.5 was allowed and predicting no change gives 1.03", "least_change_taken_as_resolved": "0.65 eV"}}, "failed": {"barrier for electrons": "an error in a change of 1.63 eV, against a bar of 0.50 and 1.60 for predicting no change"}}, "caveats": ["The hybrid's gaps of these glasses can miss those of real films by about 2 eV either way. Silica's is 9.9 eV against a measured 8.9 (Afanas'ev and Stesmans, 2000), and MgO's barriers on GaN are 2.3 eV for holes and 0.1 for electrons, against a measured 1.2 and 2.8 (Supardan and colleagues, 2019)."], "caution": "Some of these results are doubtful; see the notes after them.", "quench_ps": 14.1, "partly_crystallised": false, "density_g_cm3": 5.196, "optical_permittivity_zz": 4.182, "gap_ev": {"r2scan": 4.422, "hse06": 5.502, "dielectric_dependent_pbe0": 6.166, "dielectric_dependent_pbe0_with_vibrations": 5.651}, "cations": {"Y": {"anions_around": 6.8, "median_bond_angstrom": 2.31}, "Zr": {"anions_around": 6.417, "median_bond_angstrom": 2.114}}, "largest_force_left_ev_angstrom": 0.039, "structure_from_learned_potential": {"lattice_angstrom": [[10.983, 0.0, 0.0], [0.0, 10.983, 0.0], [0.0, 0.0, 10.983]], "sites_fractional": [["O", 0.5741, 0.7206, 0.374], ["Y", 0.6928, 0.1738, 0.6464], ["Y", 0.772, 0.0312, 0.9076], ["Y", 0.3845, 0.3547, 0.2056], ["O", 0.8808, 0.4078, 0.8486], ["O", 0.8526, 0.6157, 0.7375], ["O", 0.6728, 0.2065, 0.0173], ["Zr", 0.9264, 0.6828, 0.4334], ["O", 0.8733, 0.879, 0.8162], ["Zr", 0.907, 0.0318, 0.4664], ["O", 0.1267, 0.6032, 0.8174], ["O", 0.8262, 0.2011, 0.4733], ["Y", 0.4599, 0.9683, 0.7109], ["O", 0.572, 0.4286, 0.2464], ["O", 0.1625, 0.8519, 0.8806], ["O", 0.3974, 0.4957, 0.4632], ["O", 0.066, 0.0758, 0.5526], ["Zr", 0.6485, 0.3102, 0.3604], ["O", 0.2441, 0.4728, 0.2743], ["O", 0.3296, 0.1732, 0.5893], ["O", 0.8371, 0.7171, 0.2667], ["Y", 0.4405, 0.8117, 0.241], ["O", 0.0719, 0.3628, 0.4069], ["Zr", 0.2154, 0.525, 0.4498], ["O", 0.015, 0.3175, 0.6461], ["Zr", 0.5134, 0.6362, 0.9489], ["Zr", 0.8454, 0.2564, 0.1186], ["O", 0.6292, 0.4817, 0.9428], ["O", 0.4076, 0.8737, 0.4948], ["Zr", 0.1669, 0.239, 0.5352], ["O", 0.8966, 0.4248, 0.142], ["O", 0.3629, 0.3252, 0.8476], ["O", 0.0358, 0.8236, 0.144], ["O", 0.2623, 0.713, 0.344], ["Zr", 0.2544, 0.1975, 0.9331], ["Zr", 0.2417, 0.4796, 0.9415], ["O", 0.7457, 0.9687, 0.0993], ["O", 0.783, 0.3895, 0.6318], ["O", 0.5691, 0.0431, 0.5464], ["Zr", 0.6414, 0.89, 0.4666], ["O", 0.9173, 0.1599, 0.9829], ["O", 0.9983, 0.5487, 0.5501], ["O", 0.5564, 0.53, 0.6652], ["Zr", 0.873, 0.8884, 0.2025], ["Zr", 0.9011, 0.3753, 0.4975], ["Zr", 0.0762, 0.4105, 0.2058], ["Zr", 0.9721, 0.2466, 0.8269], ["O", 0.5638, 0.2802, 0.5148], ["O", 0.2189, 0.8893, 0.6581], ["Zr", 0.3106, 0.9181, 0.9831], ["O", 0.2634, 0.6727, 0.5815], ["O", 0.2304, 0.4036, 0.5933], ["O", 0.5572, 0.6909, 0.1161], ["O", 0.3582, 0.5912, 0.8428], ["O", 0.733, 0.1899, 0.2467], ["Zr", 0.7051, 0.4915, 0.7677], ["Zr", 0.5321, 0.3216, 0.9434], ["O", 0.5505, 0.9695, 0.309], ["O", 0.0272, 0.8271, 0.4709], ["O", 0.7778, 0.7236, 0.5278], ["O", 0.4155, 0.4699, 0.0338], ["O", 0.7949, 0.9534, 0.5872], ["O", 0.4066, 0.8148, 0.8493], ["Y", 0.0498, 0.9641, 0.7462], ["Zr", 0.0009, 0.5026, 0.7374], ["Zr", 0.1516, 0.6954, 0.1843], ["O", 0.6197, 0.0432, 0.7912], ["O", 0.1192, 0.1274, 0.8254], ["O", 0.2112, 0.0607, 0.0695], ["O", 0.7793, 0.4549, 0.3802], ["O", 0.437, 0.2086, 0.0594], ["O", 0.5989, 0.3115, 0.772], ["O", 0.3542, 0.0572, 0.8659], ["O", 0.5, 0.2023, 0.2854], ["O", 0.4632, 0.9541, 0.0902], ["O", 0.5877, 0.8131, 0.6377], ["Zr", 0.5751, 0.0893, 0.1515], ["Y", 0.6776, 0.5962, 0.2487], ["Y", 0.4308, 0.3679, 0.6365], ["Zr", 0.1464, 0.0933, 0.2374], ["O", 0.7869, 0.9337, 0.3585], ["O", 0.3019, 0.7623, 0.0961], ["O", 0.651, 0.6875, 0.8379], ["O", 0.243, 0.2053, 0.3512], ["O", 0.0169, 0.2315, 0.2012], ["O", 0.2135, 0.3245, 0.0804], ["Zr", 0.2509, 0.7327, 0.7687], ["Y", 0.4748, 0.6613, 0.5407], ["O", 0.2525, 0.9659, 0.332], ["Y", 0.4133, 0.0872, 0.423], ["O", 0.8668, 0.1255, 0.7467], ["Zr", 0.2249, 0.8446, 0.4764], ["Zr", 0.7604, 0.7791, 0.7111], ["O", 0.1235, 0.3648, 0.8606], ["O", 0.1285, 0.5514, 0.0727], ["O", 0.0506, 0.5901, 0.3137], ["O", 0.9885, 0.0147, 0.2916]]}, "structure_after_r2scan": {"lattice_angstrom": [[10.763, 0.358, -0.089], [0.358, 11.172, -0.203], [-0.089, -0.203, 10.877]], "sites_fractional": [["O", 0.6294, 0.7099, 0.3735], ["Y", 0.6789, 0.1443, 0.6549], ["Y", 0.799, 0.027, 0.9277], ["Y", 0.3656, 0.3618, 0.2197], ["O", 0.8318, 0.397, 0.807], ["O", 0.8452, 0.6319, 0.7948], ["O", 0.6595, 0.1553, 0.0319], ["Zr", 0.941, 0.7545, 0.4608], ["O", 0.8971, 0.8824, 0.8114], ["Zr", 0.8578, 0.0755, 0.3938], ["O", 0.1221, 0.6083, 0.8064], ["O", 0.7754, 0.2419, 0.5018], ["Y", 0.4572, 0.9327, 0.7425], ["O", 0.6336, 0.3694, 0.1346], ["O", 0.1586, 0.8516, 0.8677], ["O", 0.4928, 0.4514, 0.3675], ["O", 0.0208, 0.1511, 0.4457], ["Zr", 0.6151, 0.3089, 0.3861], ["O", 0.2147, 0.4996, 0.2827], ["O", 0.2941, 0.175, 0.5964], ["O", 0.8997, 0.6777, 0.2674], ["Y", 0.488, 0.8014, 0.2409], ["O", 0.0422, 0.4176, 0.3959], ["Zr", 0.1745, 0.5495, 0.464], ["O", 0.0107, 0.3361, 0.6327], ["Zr", 0.4878, 0.6325, 0.9635], ["Zr", 0.805, 0.2765, 0.1361], ["O", 0.5861, 0.4716, 0.9081], ["O", 0.4316, 0.8679, 0.4518], ["Zr", 0.1569, 0.2623, 0.5152], ["O", 0.8802, 0.4445, 0.1281], ["O", 0.3361, 0.3189, 0.8669], ["O", 0.1127, 0.8232, 0.1356], ["O", 0.3471, 0.6964, 0.3325], ["Zr", 0.2532, 0.1799, 0.9518], ["Zr", 0.2234, 0.4778, 0.9354], ["O", 0.798, 0.8975, 0.0726], ["O", 0.806, 0.5019, 0.6006], ["O", 0.5375, 0.0206, 0.589], ["Zr", 0.6422, 0.8774, 0.4836], ["O", 0.8915, 0.2014, 0.9859], ["O", 0.0213, 0.6022, 0.563], ["O", 0.5462, 0.496, 0.6397], ["Zr", 0.9253, 0.8431, 0.1852], ["Zr", 0.8815, 0.3833, 0.4895], ["Zr", 0.0559, 0.415, 0.1936], ["Zr", 0.9563, 0.2557, 0.8259], ["O", 0.5315, 0.249, 0.5338], ["O", 0.2679, 0.8815, 0.6554], ["Zr", 0.2769, 0.898, 0.0062], ["O", 0.2902, 0.6616, 0.5707], ["O", 0.2525, 0.4155, 0.5611], ["O", 0.5898, 0.6682, 0.1161], ["O", 0.3507, 0.5662, 0.8332], ["O", 0.7359, 0.1674, 0.272], ["Zr", 0.6884, 0.5188, 0.7635], ["Zr", 0.5326, 0.3126, 0.9705], ["O", 0.583, 0.9729, 0.3181], ["O", 0.0494, 0.8765, 0.5401], ["O", 0.8004, 0.7779, 0.5763], ["O", 0.3898, 0.4752, 0.0553], ["O", 0.7658, 0.0096, 0.5292], ["O", 0.3956, 0.7884, 0.8702], ["Y", 0.0512, 0.9655, 0.7292], ["Zr", 0.9792, 0.5168, 0.7352], ["Zr", 0.2092, 0.6737, 0.1961], ["O", 0.6532, 0.958, 0.8086], ["O", 0.1144, 0.1379, 0.8297], ["O", 0.195, 0.0614, 0.0866], ["O", 0.7607, 0.4185, 0.3469], ["O", 0.4202, 0.2084, 0.0728], ["O", 0.5706, 0.2518, 0.7972], ["O", 0.3456, 0.029, 0.8929], ["O", 0.4874, 0.203, 0.297], ["O", 0.4454, 0.9512, 0.1115], ["O", 0.5767, 0.7813, 0.6311], ["Zr", 0.5547, 0.0828, 0.1635], ["Y", 0.7317, 0.5717, 0.2236], ["Y", 0.4193, 0.3486, 0.6769], ["Zr", 0.1244, 0.1059, 0.2562], ["O", 0.8441, 0.885, 0.3577], ["O", 0.3425, 0.7338, 0.0862], ["O", 0.6235, 0.6821, 0.846], ["O", 0.2355, 0.2356, 0.3411], ["O", 0.9877, 0.2508, 0.2181], ["O", 0.1882, 0.3259, 0.0824], ["Zr", 0.2559, 0.7178, 0.7606], ["Y", 0.4946, 0.6267, 0.4943], ["O", 0.2318, 0.9895, 0.3645], ["Y", 0.4111, 0.0866, 0.4442], ["O", 0.8725, 0.1165, 0.7471], ["Zr", 0.2477, 0.8374, 0.4689], ["Zr", 0.747, 0.7929, 0.756], ["O", 0.0756, 0.3954, 0.8598], ["O", 0.121, 0.5597, 0.0766], ["O", 0.1205, 0.7179, 0.3734], ["O", 0.9689, 0.0154, 0.2412]]}, "notes_on_the_results": {"known_limit": "Against 12 measured cases on GaN and SiC, ten of this method's conduction edges were within about 0.8 eV, as often high as low. MgO's was about 3 eV too low, and that of an oxide of Al and Ti 1.5 eV too high. So a change in the barrier for electrons between insulators was no better than predicting none. "}, "run_times": ["r²SCAN and HSE06 on the channel's crystal in our DFT code (8 atoms): 8 s on 16 vCPUs (Intel Xeon).", "melt, quench and vibrations of the glass with PET-MAD, 6 runs (97 atoms): 1,928 to 1,986 s each on 4 vCPUs (AMD EPYC).", "r²SCAN relaxation of the glass in our DFT code, 6 runs (97 atoms): 87 to 364 s each on 16 vCPUs (AMD EPYC, Intel Xeon).", "levels of the glass in our DFT code, once with HSE06 and twice with dielectric-dependent PBE0, 6 runs (97 atoms): 186 to 723 s each on 16 vCPUs (AMD EPYC, Intel Xeon).", "melt and quench of the insulator on the channel with PET-MAD, 10 runs (274 atoms): 1,029 to 2,319 s each on 16 vCPUs (AMD EPYC, Intel Xeon).", "r²SCAN relaxation of the stack in our DFT code, 10 runs (370 atoms): 165 to 379 s each on 16 vCPUs (AMD EPYC, Intel Xeon)."]}